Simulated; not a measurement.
{"formula": "Ca2Y2Au3", "space_group": "R-3m", "property": "Mössbauer parameters", "of": {"nucleus": "197Au"}, "method": {"name": "r²SCAN", "program": "dft", "known_error": "Those of linear gold(I) were 11 to 38% too small, and those of square-planar gold(III) up to 1.9 mm/s off, most of all where the measured one is near zero."}, "notes": ["Spin–orbit coupling is left out, which can move the gradients at and beside Au. In our tests it moved some heavy elements' by next to nothing, and Bi's in Bi₂Se₃ by over half.", "The line was fitted to shifts from −1.47 to +2.45 mm/s, so one outside that range may be further off."], "values": {"sites": {"Au1": {"isomer_shift_mm_per_s": null, "quadrupole_splitting_mm_per_s": -0.09, "Vzz_1e21_V_per_m2": -0.89, "asymmetry": 0, "Vzz_axis": "along c (towards a neighbouring Y)"}, "Au2": {"isomer_shift_mm_per_s": null, "quadrupole_splitting_mm_per_s": 0.87, "Vzz_1e21_V_per_m2": 8.23, "asymmetry": 0, "Vzz_axis": "along c (towards a neighbouring Y)"}}}, "structure": {"cell": {"a": 5.057, "c": 24.834}, "sites": [["Ca", "6c", 0, 0, 0.3733], ["Y", "6c", 0, 0, 0.123], ["Au", "3a", 0, 0, 0], ["Au", "6c", 0, 0, 0.2402]], "relaxed_in": "r²SCAN", "starting_structure": "a calculated one from the Alexandria database"}, "ground_state": {"method": "r²SCAN", "program": "dft", "energy_above_hull_meV_per_atom": 97, "magnetic_order": "none"}, "notes_on_the_results": {"notes": ["The parameters are for atoms at rest. Velocities are for the γ ray of 77.3 keV. The splitting has the sign of eQVzz, for the ground level's tabulated quadrupole moment Q of +547 mb (Stone, IAEA, INDC(NDS)-0833, 2021). A site's number counts its element's sites in the structure's order.", "At Au1 the isomer shift comes out as +7.10 mm/s.", "At Au2 the isomer shift comes out as +7.04 mm/s.", "By Löwdin's projections in the DFT code, Au1's d orbitals hold 9.65 electrons, and dxy + dx²−y² − (dxz + dyz)/2 − dz² is +0.02, with z along the axis of Vzz; Au2's d orbitals hold 9.60 electrons, and dxy + dx²−y² − (dxz + dyz)/2 − dz² is 0.00, with z along the axis of Vzz. These counts move charge from anions to cations, so they compare only between sites with like neighbours, and to about 0.03 electron. A positive imbalance makes Vzz more positive, but uneven p orbitals, which aren't counted, often outweigh it.", "The isomer shift is against a source in Pt, from the density at the nucleus by a straight line that is fitted to the measured shifts of 12 sites. It misses those by nearly a fifth of their range, so the shift isn't given as a value."]}, "run_times": {"this_property": ["r²SCAN single point with electric field gradients (7 atoms, 2,048 k-points): 2.4 min on 4 vCPUs (Intel Xeon).", "r²SCAN single point with electric field gradients on a coarser k-mesh as a check (7 atoms, 1,323 k-points): 48 s on 4 vCPUs (Intel Xeon).", "r²SCAN single point (7 atoms, 500 k-points): 23 s on 4 vCPUs (Intel Xeon).", "Together these used 14 vCPU-minutes."]}}